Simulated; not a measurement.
{"formula": "Ba5In4Te4S7", "space_group": "Imm2", "property": "relaxed structure and ground state", "method": {"name": "r²SCAN+rVV10", "program": "dft", "spin_orbit_shift_from": {"band gap": "r²SCAN+rVV10+SOC", "formation energy": "r²SCAN+rVV10+SOC"}, "in_general": "The crystal is relaxed with density functional theory in a plane-wave PAW code, using r²SCAN+rVV10, with spin. That is r²SCAN, a meta-GGA functional, with the nonlocal rVV10 term for dispersion forces. DFT starts from a learned potential's guess (PET-MAD or PET-OMat) where that lies near the starting structure, and from the starting structure too where the guess goes far. A few collinear magnetic orders are tried wherever a moment survives, and the relaxation keeps the starting symmetry unless such an order lowers it. All this is at 0 K, for perfectly ordered crystals, without zero-point energy, spin–orbit coupling or a Hubbard U."}, "values": {"volume_Å3_per_atom": 31.6, "density_g_per_cm3": 4.94, "formation_energy_eV_per_atom": -1.569, "cohesive_energy_eV_per_atom": 4.23, "band_gap_eV": 1.66, "least_direct_gap_eV": 1.66, "formation_energy_with_spin_orbit_eV_per_atom": -1.567, "band_gap_with_spin_orbit_eV": 1.6, "magnetic_order": "none"}, "structure": {"cell": {"a": 4.391, "b": 39.104, "c": 7.361}, "sites": [["Ba", "2a", 0, 0, 0], ["Ba", "4d", 0, 0.1134, 0.1506], ["Ba", "4d", 0, 0.1846, 0.6505], ["In", "4d", 0, 0.302, 0.6298], ["In", "4d", 0, 0.4458, 0.0092], ["Te", "4d", 0, 0.0893, 0.6524], ["Te", "4d", 0, 0.2407, 0.0633], ["S", "2b", 0, 0.5, 0.1831], ["S", "4d", 0, 0.3418, 0.8835], ["S", "4d", 0, 0.3474, 0.3977], ["S", "4d", 0, 0.4476, 0.6744]], "relaxed_in": "r²SCAN+rVV10", "starting_structure": "a measured one from the Crystallography Open Database", "before_relaxation": {"space_group": "Imm2", "cell": {"a": 4.376, "b": 39.11, "c": 7.345}, "sites": [["Ba", "2a", 0, 0, 0], ["Ba", "4d", 0, 0.1141, 0.1521], ["Ba", "4d", 0, 0.1851, 0.652], ["In", "4d", 0, 0.3017, 0.6329], ["In", "4d", 0, 0.4457, 0.0138], ["Te", "4d", 0, 0.0891, 0.6554], ["Te", "4d", 0, 0.2405, 0.0737], ["S", "2b", 0, 0.5, 0.1836], ["S", "4d", 0, 0.3414, 0.8857], ["S", "4d", 0, 0.3464, 0.3995], ["S", "4d", 0, 0.4477, 0.6741]]}}, "measured": ["Measured at an unlisted temperature: a = 4.376 Å, b = 39.110 Å and c = 7.345 Å (Tan et al., Dalton Transactions, 2015; COD 7034476). The relaxed volume is 0.6% larger. In the measured cell, the relaxed fractional coordinates put every atom within 0.06 Å of its measured place."], "notes_on_the_results": {"notes": ["Relaxed Ba₅In₄Te₄S₇: space group Imm2, 20 atoms in the primitive cell, 31.60 Å³ per atom, 4.94 g/cm³", "Neighbours: Ba1 has 6 S (2 at 3.20 and 4 at 3.27 Å) and 2 Te at 4.33 Å. Ba2 has 6 S (2 at 3.25, 2 at 3.26 and 2 at 3.29 Å) and 2 Te at 3.79 and 3.81 Å. Ba3 has 4 S (2 at 3.11 and 2 at 3.12 Å) and 4 Te (2 at 3.71, 1 at 3.73 and 1 at 3.75 Å). In1 has 2 S at 2.43 and 2.46 Å (94° apart) and 2 Te at 2.80 Å [InS₂Te₂, with angles of 94, 103, 108 and 121°]. In2 has 2 S at 2.47 and 2.48 Å (119° apart) and 2 Te at 2.80 Å [InS₂Te₂ tetrahedron, angles 103 to 119°]. Te1 has 2 In at 2.80 Å (104° apart) and 4 Ba (3 at 3.73 to 3.81 and 1 at 4.33 Å). Te2 has 2 In at 2.80 Å (103° apart) and 3 Ba (2 at 3.71 and 1 at 3.75 Å). S1 has 2 In at 2.48 Å (118° apart) and 2 Ba at 3.20 Å. S2, S3 and S4 have 1 In at 2.43 to 2.47 Å and 4 Ba at 3.11 to 3.29 Å. The shortest Ba–In distance is 3.97 Å.", "Formation energy: −1.569 eV per atom, from bcc Ba (space group Im-3m), fcc In (space group Fm-3m), trigonal Te (space group P3_121) and orthorhombic S₈ (space group Fddd).", "Magnetism: no moments survive from a start with parallel spins.", "Band gap (r²SCAN+rVV10): 1.66 eV, direct, at Γ. The valence bands are as high at the zone-boundary point k = (0, 1, 0), to within 0.01 eV. Here k is in the reciprocal axes of the conventional cell.", "Band gap in r²SCAN+rVV10, with spin–orbit coupling: 1.60 eV, against 1.66 eV without it. With it the gap is direct, or nearly so.", "In r²SCAN+rVV10 the coupling raises the formation energy by 0.002 eV per atom, to −1.567."]}, "run_times": {"this_calculation": ["r²SCAN+rVV10 single point, 2 runs (20 atoms, 15 k-points): 20 s and 57 s (spin-polarised) on 4 vCPUs (Intel Xeon 6975P-C).", "r²SCAN+rVV10 single point (20 atoms, 80 k-points): 28 s on 16 vCPUs (Intel Xeon).", "r²SCAN+rVV10 relaxation (20 atoms, 15 k-points, 5 steps): 19 s on 16 vCPUs (AMD EPYC).", "r²SCAN+rVV10 single point with band energies (20 atoms, 36 k-points, bands at 38 k-points): 59 s on 16 vCPUs (Intel Xeon).", "r²SCAN+rVV10 single point with band energies (20 atoms, 36 k-points, bands at 8 k-points): 32 s on 4 vCPUs (AMD EPYC 9R45).", "r²SCAN+rVV10+SOC single point with band energies (20 atoms, 15 k-points, bands at 10 k-points): 24 s on 16 vCPUs (AMD EPYC).", "Together these used 42 vCPU-minutes."]}}